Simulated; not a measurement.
{"formula": "Tl3Ce2BiS6", "space_group": "C2/m", "property": "relaxed structure and formation energy", "method": {"name": "r²SCAN+rVV10", "program": "dft", "known_error": "On compounds with a large volume per atom in our tests, it missed measured formation enthalpies by 0.06 eV per atom and volumes by 1.7% on average. Its competing phases and elements may have used any of our builds. Put on one zero, their energies agreed within 0.13 meV per atom in nine of ten, but about one magnetic run in fifty ended in another state."}, "notes": ["A learned potential took the relaxation's first steps, and DFT finished it. No distortion of lower symmetry was looked for, except any that an order of spins or orbitals brings, so the crystal may be unstable against one.", "The values with spin–orbit coupling rest on a further run, with no atom moved and the spins started along c. All the others leave it out. In our tests on four compounds of Pb, formation energies lay 0.12 eV per atom below measured enthalpies on average without the coupling, and 0.03 below with it.", "The hull is built from a list of measured and predicted phases of these elements, in the same method. Most of those were relaxed by a learned potential and then loosely by DFT, which in a few left the potential's cell as it was.", "Without spin–orbit coupling, which lowers free atoms of Tl, Pb, Bi and Po, the cohesive energy is too high.", "A label such as Tl1 counts that element's sites, in the structure's order.", "The formation energy is relative to hcp Tl, fcc Ce, rhombohedral Bi and orthorhombic S₈.", "Our list of phases has no other structure of this formula, so none was compared.", "r²SCAN leaves the 4f electron of trivalent Ce at the Fermi level, which can make an insulator a metal. A partly filled 4f shell has several states in r²SCAN, and a calculation can end in one that is up to 0.1 eV per atom above the lowest.", "Its two gaps alone don't show whether spin–orbit coupling has inverted the bands.", "Beside the open 4f shell of trivalent Ce, Eu or Yb, the gap in r²SCAN+rVV10 usually opens at the 4f levels, and was 4 to 8 times too narrow in our tests on five oxides.", "With spin–orbit coupling a gap in r²SCAN+rVV10 is usually too narrow, unless the bands are inverted, so it needn't be nearer the real one than the gap without.", "r²SCAN+rVV10 can choose the wrong magnetic order, or give one to a crystal that really has none.", "The moment on Ce is the spin alone, without the orbital moment, which opposes the spin and is usually larger."], "caution": "Some of these results are doubtful; see the notes after them.", "structure": {"cell": {"a": 7.212, "b": 12.489, "c": 7.755, "beta": 108.06}, "sites": [["Tl", "2a", 0, 0, 0], ["Tl", "4g", 0, 0.3323, 0], ["Ce", "4h", 0, 0.1666, 0.5], ["Bi", "2d", 0, 0.5, 0.5], ["S", "4i", 0.2383, 0, 0.7097], ["S", "8j", 0.235, 0.3342, 0.7076]], "relaxed_in": "r²SCAN+rVV10", "before_relaxation": {"source": "a calculated one from the Alexandria database", "space_group": "C2/m", "cell": {"a": 7.237, "b": 12.538, "c": 7.868, "beta": 107.91}, "sites": [["Tl", "2a", 0, 0, 0], ["Tl", "4g", 0, 0.3337, 0], ["Ce", "4h", 0, 0.1667, 0.5], ["Bi", "2d", 0, 0.5, 0.5], ["S", "4i", 0.2324, 0, 0.7036], ["S", "8j", 0.2354, 0.3323, 0.7032]]}}, "values": {"formation_energy_eV_per_atom": -1.286, "energy_above_hull_meV_per_atom": 1, "cohesive_energy_eV_per_atom": 4.35, "band_gap_eV": 0.43, "gap_is_direct": false, "least_direct_gap_eV": 0.44, "density_g_per_cm3": 6.48, "volume_Å3_per_atom": 27.67, "magnetic_order": "antiferromagnetic", "kind_of_order_is_decided_in_this_method": false, "net_moment_μB_per_formula_unit": 0.0, "formation_energy_with_spin_orbit_eV_per_atom": -1.217, "band_gap_with_spin_orbit_eV": 0.1, "dimensions_of_bonding": 3, "is_polar": false, "nearest_neighbours_Å": {"Bi–S": 2.84, "Ce–S": 2.86, "Tl–S": 3.22}, "neighbours": {"Tl1": "6 S (4 at 3.22 and 2 at 3.23 Å) [TlS₆ octahedron, angles 80 to 100°]", "Tl2": "6 S (4 at 3.22 and 2 at 3.23 Å) [TlS₆ octahedron, angles 80 to 100°]", "Ce": "6 S at 2.86 Å [CeS₆ octahedron, angles 86 to 94°]", "Bi": "6 S (4 at 2.84 and 2 at 2.85 Å) [BiS₆ octahedron, angles 86 to 94°]", "S1": "1 Bi at 2.85 Å, 2 Ce at 2.86 Å and 3 Tl (2 at 3.22 and 1 at 3.23 Å)", "S2": "1 Bi at 2.84 Å, 2 Ce at 2.86 Å and 3 Tl (2 at 3.22 and 1 at 3.23 Å)"}, "lowest_mixture_of_other_formulas": [{"formula": "Tl4Bi2S5", "space_group": "Pnma", "share_of_atoms": 0.458, "formation_energy_eV_per_atom": -0.49, "structure_is_from": "the Materials Project"}, {"formula": "TlCeS2", "space_group": "R-3m", "share_of_atoms": 0.333, "formation_energy_eV_per_atom": -1.677, "structure_is_by_analogy": true}, {"formula": "Ce2S3", "space_group": "Pnma", "share_of_atoms": 0.208, "formation_energy_eV_per_atom": -2.417, "structure_is_from": "the Materials Project"}], "energy_above_that_mixture_meV_per_atom": 1}, "notes_on_the_results": {"notes": ["The lowest orders that were compared lie within 1 meV per magnetic atom of each other, so in this method the crystal would order only below about 10 K, if at all, unless other pairs of spins couple more strongly.", "Through its 6 S, each Tl shares edges with 6 Tl, 4 Ce and 2 Bi, and corners with 4 Ce and 2 Bi. Through its 6 S, Ce shares edges with 6 Tl, 3 Ce and 3 Bi, and corners with 6 Tl. Through its 6 S, Bi shares edges with 6 Tl and 6 Ce, and corners with 6 Tl.", "The magnetic order is undecided, since the lowest states are too close to rank with confidence.", "The gap depends on the order: in r²SCAN+rVV10 and on the same k-points, another state, with a net moment of 2.0 μB per formula unit, has a gap that is 0.07 eV narrower.", "The band gap is indirect, from the zone-boundary point k = (0.5, 0.5, 0) to the zone-boundary point k = (0, 1, 0). The least direct gap lies at the zone-boundary point k = (0, 1, 0). Here k is in the reciprocal axes of the conventional cell."]}, "run_times": {"relaxation_and_ground_state": ["The learned potential PET-MAD, first guess at the structure, which DFT may not use (12 atoms): 12 s on 4 vCPUs (Intel Xeon).", "r²SCAN+rVV10 single point (12 atoms, 30 k-points, spin-polarised): 1.8 min on 4 vCPUs (Intel Xeon).", "r²SCAN+rVV10 single point, 10 runs (spin-polarised): from 22 s (12 atoms, 63 k-points, light settings) to 2.5 min (12 atoms, 192 k-points) on 16 vCPUs (Intel Xeon), summing to 9.3 min.", "r²SCAN+rVV10 relaxation, 3 runs (12 atoms, spin-polarised): from 68 s (5×5×5 k-mesh, 2 steps) to 2.6 min (4×4×4 k-mesh, 8 steps) on 16 vCPUs, summing to 5.1 min.", "r²SCAN+rVV10 single point (12 atoms, 63 k-points, light settings): 22 s on 4 vCPUs (Intel Xeon).", "r²SCAN+rVV10 single point, 4 runs (24 atoms, 32 k-points, spin-polarised, light settings): 19 to 36 s each on 16 vCPUs (Intel Xeon), summing to 2.1 min.", "r²SCAN+rVV10 single point with band energies, 3 runs (12 atoms, spin-polarised): from 38 s (32 k-points, bands at 10 k-points) to 2.1 min (5×5×5 k-mesh, bands at 137 k-points) on 16 vCPUs (Intel Xeon), summing to 4.5 min.", "r²SCAN+rVV10+SOC single point with band energies, 2 runs (12 atoms, 32 k-points): 69 s (bands at 10 k-points) and 92 s (with a search for the band edges over many further k-points) on 16 vCPUs (Intel Xeon).", "Together these used 6.5 vCPU-hours."]}}